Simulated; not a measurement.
{"formula": "BaCuPu2N4", "space_group": "Cmcm", "property": "orbital make-up of the electronic states", "method": {"name": "r²SCAN, with Löwdin's projections of the states", "program": "our DFT code", "known_error": "In our tests on 61 crystals, our DFT code and VASP agreed within 0.05 eV on a centre and 1 point on a share nine times in ten, but another choice of orbitals often changes a share by 10 to 60% of itself, and typically moves a centre by 0.1 eV, or by 0.3 for an early metal's d and 0.7 for a metal's p."}, "notes": ["Our DFT code projects the states on free atoms' orbitals, made orthogonal by Löwdin's method, and our own script averages over energy, so counts and shares are approximate.", "A shell's centre is the mean energy of the middle 80% of its filled states, over all its element's atoms, and its marks are the means around their 10% and 90% points. Its count includes its share of the bonds, so a formally empty shell has one too.", "What a shell has below the lowest energy that is counted, as in the 2s bands of N, O and F, is left out, so its count can be short.", "Energies are from the Fermi level, and states are counted down to −12 eV, or −17 for Ba 5p. A shell may have gaps between its marks, so its centre is a mean and needn't be a level. Weight in a distant band can pull a mark far out, and the centre too.", "In reality the 5f states of Pu are much changed by spin–orbit coupling and by correlation, which are left out, so their figures are only a rough guide.", "Densities of states are of both spins, and are converged to about 5%, except beside narrow peaks and in dips. Those at the Fermi level are averaged over about 0.1 eV, so beside a steep edge they take in its tail.", "The rest of the states lies in shells that aren't named, such as most elements' outer s, or in no orbital, as between the atoms. Most metals' empty p shells aren't projected on, so their neighbours' counts and shares take in part of that weight.", "The empty d shell of Ba is projected on for the shares, and not for the counts.", "The d shells of Ba and Pu are wide enough to take in part of the neighbours' states, so their weight in the filled states and at the Fermi level can be too high.", "These states are calculated without spin–orbit coupling, which would split Ba 5p.", "The remaining notes are on the crystal's structure and ground state.", "A partly filled 5f shell has several states in r²SCAN, and a calculation can end in one that is up to 0.1 eV per atom above the lowest, with another gap and another ranking of the magnetic orders. In our tests, r²SCAN's volumes for metals with moments on plutonium ran from 6% too small to 10% too large.", "The ground state's moments on plutonium are the spins alone, without the orbital moments that spin–orbit coupling brings. The real moments on plutonium, and their order, may be quite different, and in many such metals they vanish.", "DFT can miss strong correlation in the 5f bands of plutonium, so the real states at the Fermi level may be quite different.", "r²SCAN can give a metal moments that are too large, or that the real one lacks, and can choose the wrong order."], "caution": "The crystal's structure or ground state is in some doubt; see the notes after the results.", "values": {"filled_shells": {"Ba 5p": {"electrons_per_atom": 5.9, "centre_eV": -12.83, "lower_mark_eV": -14.2, "upper_mark_eV": -11.4}, "Cu 3d": {"electrons_per_atom": 9.4, "centre_eV": -3.09, "lower_mark_eV": -4.7, "upper_mark_eV": -1.3}, "Pu 6d": {"electrons_per_atom": 1.7, "centre_eV": -3.26, "lower_mark_eV": -5.1, "upper_mark_eV": -1.4}, "Pu 5f": {"electrons_per_atom": 4.9, "centre_eV": -1.65, "lower_mark_eV": -3.2, "upper_mark_eV": -0.7}, "N 2p": {"electrons_per_atom": 4.0, "centre_eV": -3.01, "lower_mark_eV": -4.9, "upper_mark_eV": -1.2}}, "states_at_the_fermi_level_per_eV_per_atom": 0.18, "mean_states_per_eV_per_atom_in_ranges_from_the_fermi_level": {"−1.5 to 0 eV": 0.73, "−0.3 to 0 eV": 0.2, "0 to 0.3 eV": 0.61, "0 to 1.5 eV": 0.68}, "shares_at_the_fermi_level_percent": {"Pu 5f": 73, "N 2p": 15, "Pu 6d": 4, "Ba 5d": 3, "Cu 3d": 3, "the rest": 3}, "states_at_the_fermi_level_per_eV_per_atom_of_its_element": {"Ba 5d": 0.039, "Cu 3d": 0.038, "Pu 6d": 0.028, "Pu 5f": 0.54, "N 2p": 0.054}}, "structure": {"cell": {"a": 3.56, "b": 11.803, "c": 11.585}, "sites": [["Ba", "4c", 0, 0.097, 0.25], ["Cu", "4c", 0, 0.8277, 0.25], ["Pu", "8f", 0, 0.3662, 0.0562], ["N", "4a", 0, 0, 0], ["N", "4c", 0, 0.4162, 0.25], ["N", "8f", 0, 0.2528, 0.5996]], "relaxed_in": "r²SCAN", "starting_structure": "a calculated one from the Alexandria database"}, "ground_state": {"method": "r²SCAN", "program": "our DFT code", "energy_above_hull_meV_per_atom": 0, "magnetic_order": "ferromagnetic"}, "notes_on_the_results": {"notes": ["Within 1.5 eV of the Fermi level the density of states, per eV and atom and averaged over about 0.1 eV, is highest (1.36) at −1.40 eV. Within 1.5 eV of the Fermi level it is lowest (0.16) at −0.05 eV.", "The remaining notes are on the crystal's structure and ground state.", "The ground state's bands, in r²SCAN, touch or overlap only slightly, and that functional can close a real gap.", "Spin–orbit coupling takes the ground state's density of states at the Fermi level from 0.18 to 0.29 per eV per atom."]}, "run_times": {"this_property": ["Our DFT code, r²SCAN single point with density of states, 2 runs (16 atoms, 300 k-points, 2,166-point k-mesh for the density of states, spin-polarised): 11 to 13 min each on 16 vCPUs (Intel Xeon).", "Of these, the runs added for the analysis of the shells (methods run: r²SCAN) used 3.3 vCPU-hours.", "Of these, the runs added for the analysis of the Fermi level (methods run: r²SCAN) used 3.0 vCPU-hours.", "A calculation may also rest on runs that weren't added for it."]}}